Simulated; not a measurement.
{"formula": "Zr6CuP2", "space_group": "P-62m", "property": "electric field gradients and quadrupole couplings", "method": {"name": "r²SCAN", "program": "dft", "known_error": "In our tests on 74 crystals, 83 quadrupole couplings of various elements lay typically 10% from the measured ones, and within 25% four times in five, though small ones can be far off."}, "notes": ["The gradients are for atoms at rest. Vzz is the tensor's principal value of largest size. A coupling is the size of eQVzz/h, for the isotope's tabulated quadrupole moment Q (Stone, IAEA, INDC(NDS)-0833, 2021). A site's number counts its element's sites in the structure's order."], "caution": "Some of these results are doubtful; see the notes after them.", "structure": {"cell": {"a": 7.321, "c": 3.672}, "sites": [["Zr", "3f", 0.4155, 0, 0], ["Zr", "3g", 0.7446, 0, 0.5], ["Cu", "1a", 0, 0, 0], ["P", "2d", "1/3", "2/3", 0.5]], "relaxed_in": "r²SCAN", "starting_structure": "a calculated one from the Alexandria database"}, "values": {"sites": {"Zr1": {"Vzz_1e21_V_per_m2": -5.78, "asymmetry": 0.24, "isotope": "91Zr", "quadrupole_coupling_size_MHz": 24.6, "highest_NQR_line_MHz": 7.3}, "Zr2": {"Vzz_1e21_V_per_m2": 2.82, "asymmetry": 0.71, "isotope": "91Zr", "quadrupole_coupling_size_MHz": 12.0, "highest_NQR_line_MHz": 3.33}, "Cu": {"Vzz_1e21_V_per_m2": 1.75, "asymmetry": 0.0, "Vzz_axis": "along c", "isotope": "63Cu", "quadrupole_coupling_size_MHz": 9.31, "highest_NQR_line_MHz": 4.66}, "P": {"Vzz_1e21_V_per_m2": 0.47, "asymmetry": 0.0}}}, "ground_state": {"method": "r²SCAN", "program": "dft", "energy_above_hull_meV_per_atom": 67, "magnetic_order": "none"}, "notes_on_the_results": {"notes": ["By Löwdin's projections, Cu's d orbitals hold 9.55 electrons, and dxy + dx²−y² − (dxz + dyz)/2 − dz² is +0.04, with z along the axis of Vzz. These counts move charge from anions to cations, so they compare only between sites with like neighbours, and to about 0.03 electron. A positive imbalance makes Vzz more positive, but uneven p orbitals, which aren't counted, often outweigh it.", "At Zr1, Zr2 and P, a coarser mesh of k-points may change the gradient by up to a quarter, or by 0.04 × 10²¹ V/m² where it is small."]}, "run_times": {"this_property": ["r²SCAN single point with electric field gradients (9 atoms, 2,662 k-points): 21 s on 16 vCPUs (AMD EPYC).", "r²SCAN single point with electric field gradients (9 atoms, 1,377 k-points): 50 s on 4 vCPUs (Intel Xeon).", "r²SCAN single point (9 atoms, 686 k-points): 38 s on 4 vCPUs (Intel Xeon).", "Together these used 11 vCPU-minutes."]}}